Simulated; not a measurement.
{"formula": "Zr6FeRh5", "space_group": "Cmmm", "property": "Bader charges", "method": {"name": "r²SCAN, with Bader's analysis of the density", "program": "our DFT code", "known_error": "In our tests on over 100 crystals, our DFT code's and VASP's mean charges of an element differed by 0.01 e in the median, and by about 0.3 e at most, in perchlorates, where our DFT code's match a calculation with all the electrons."}, "notes": ["Sites are numbered by element in the order of the structure's list, and are given only where an element's atoms differ by 0.05 e or more.", "A Bader charge is not an oxidation state: in a salt it's usually smaller, and in an alloy it also counts how the atoms share the space.", "Our own script averages the atoms' charges, and gives any maximum of the density on a bond between two like atoms of a non-metal or metalloid to those atoms.", "Electrons between the atoms, as in an electride, count as an atom's unless the density has a maximum there.", "The remaining notes are on the crystal's structure and ground state.", "r²SCAN puts the magnetic metals Cr, Fe and Co too low in energy beside many of their compounds, so one that has been made can seem unstable, most of all where that element is among its competing phases.", "r²SCAN can give a metal moments that are too large, or that the real one lacks, and can choose the wrong order."], "structure": {"cell": {"a": 4.634, "b": 13.945, "c": 6.503}, "sites": [["Zr", "4k", 0, 0, 0.2469], ["Zr", "8n", 0, 0.3357, 0.2489], ["Fe", "2b", 0.5, 0, 0], ["Rh", "2c", 0.5, 0, 0.5], ["Rh", "4i", 0, 0.1684, 0], ["Rh", "4j", 0, 0.1691, 0.5]], "relaxed_in": "r²SCAN", "starting_structure": "a calculated one from the Alexandria database"}, "values": {"mean_charges_e": {"Zr": 1.52, "Fe": -0.96, "Rh": -1.63}, "charges_of_unlike_sites_e": {"Zr1": 1.48, "Zr2": 1.53, "Rh1": -1.7, "Rh2": -1.69, "Rh3": -1.53}, "mean_basin_volumes_Å3": {"Zr": 13.8, "Fe": 17.6, "Rh": 22.0}}, "ground_state": {"method": "r²SCAN", "program": "our DFT code", "energy_above_hull_meV_per_atom": 65, "magnetic_order": "antiferromagnetic"}, "run_times": {"this_property": ["Our DFT code, r²SCAN single point with Bader charges (24 atoms, 216 k-points, spin-polarised): 2.2 min on 16 vCPUs (AMD EPYC)."]}}